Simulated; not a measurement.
{"formula": "KAu3In4", "space_group": "P4/mmm", "property": "Bader charges", "method": {"name": "r²SCAN, with Bader's analysis of the density", "program": "our DFT code", "known_error": "In our tests on over 100 crystals, our DFT code's and VASP's mean charges of an element differed by 0.01 e in the median, and by about 0.3 e at most, in perchlorates, where our DFT code's match a calculation with all the electrons."}, "notes": ["Sites are numbered by element in the order of the structure's list, and are given only where an element's atoms differ by 0.05 e or more.", "A Bader charge is not an oxidation state: in a salt it's usually smaller, and in an alloy it also counts how the atoms share the space.", "Our own script averages the atoms' charges, and gives any maximum of the density on a bond between two like atoms of a non-metal or metalloid to those atoms.", "Electrons between the atoms, as in an electride, count as an atom's unless the density has a maximum there.", "The values leave out spin–orbit coupling."], "values": {"mean_charges_e": {"K": 0.77, "Au": -0.94, "In": 0.51}, "charges_of_unlike_sites_e": {"Au1": -1.12, "Au2": -0.85}, "mean_basin_volumes_Å3": {"K": 20.4, "Au": 29.4, "In": 23.1}}, "structure": {"cell": {"a": 4.707, "c": 9.064}, "sites": [["K", "1a", 0, 0, 0], ["Au", "1b", 0, 0, 0.5], ["Au", "2h", 0.5, 0.5, 0.1527], ["In", "4i", 0, 0.5, 0.3205]], "relaxed_in": "r²SCAN", "starting_structure": "a calculated one from the Alexandria database"}, "ground_state": {"method": "r²SCAN", "program": "our DFT code", "energy_above_hull_meV_per_atom": 22, "magnetic_order": "none"}, "run_times": {"this_property": ["Our DFT code, r²SCAN single point with Bader charges (8 atoms, 432 k-points): 30 s on 4 vCPUs (Intel Xeon)."]}}